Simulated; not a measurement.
{"case": "Cu as an interstitial at the interface of In₀.₅Al₀.₅As on InP(001)", "method": "The results below are calculated by density functional theory, and not measured. Each follows the name of its functional. The learned potential PET-MAD relaxed 88 starting structures. From its lowest, the roomiest holes and displacements of the best, r²SCAN in our DFT code (PAW, 500 eV, Gaussian smearing of 0.1 eV) relaxed 35 to 0.02 eV/Å on a shifted 3×3 k-mesh, and gave the listed sites' values on 7×7. The cell keeps the clean superlattice's size. HSE06, also in our DFT code, ran on the whole cell at r²SCAN's structures. Its value is its difference from r²SCAN on 2×2, added to r²SCAN's. Taking that on 2×2 with another shift instead moves the energies and shifts that are given by up to 0.01 eV. Band edges are the bulk crystal's in the same functional, placed in the cell by the potential at its atoms. For the lower density, only each region's lowest site, and any undistorted rival of a distorted one, were relaxed again by r²SCAN in a wider cell, with spin where they had it and values on 4×4. The meshes leave a change of under about 0.03 eV between the densities unresolved. A site has spin only where a moment is given. Nothing has spin–orbit coupling.", "check_against_measurements": "Eight partition energies, of B, P and As between Si or Ge and SiGe and of Be and Zn at junctions on GaAs and InP, were compared with values worked out from measured concentrations, after scaling to the measured alloy where that differed. r²SCAN had the preferred side right in all eight and missed them by 0.05 eV (root mean square), and HSE06 by 0.07 eV, against 0.12 eV for guessing no preference. Arsenic was tested only against Ge, and the values on Si are means over two ordered alloys, of which that with 25% Ge gave P no preference. No measurement tested the segregation energies to the interface itself, the shifts, the offsets, any interstitial, any other dopant or host, or any other sort of junction.", "numerical_checks": "In 13 cases at such junctions, r²SCAN single points in VASP came within 0.02 eV of our DFT code's for one segregation energy each and any shift, and a finer k-mesh moved those by up to 0.02 eV. A longer search found no lower site for that energy. In eight more, with Li, Na, Cu, Br, Tl, Pb, Sc and Cd, r²SCAN in VASP came within 0.03 eV.", "limits": "This is one ordered interface at 0 K, with one dopant atom in each cell. It has no steps, dislocations, vacancies, clusters or second phases, which can dominate a real sample, and nothing tests whether so much of the dopant would dissolve.", "interface": "Calculated figures here are r²SCAN's, unless another method is named. The cell is a coherent (001) superlattice of 28 Å of InP and 31 Å of In₀.₅Al₀.₅As, in the zinc-blende structure, at r²SCAN's lattice constant of InP (a = 5.907 Å). The In₀.₅Al₀.₅As is stretched by 0.4% in the plane. The In₀.₅Al₀.₅As is an ordered stand-in for the random alloy, in which every As has two In and two Al neighbours. Its cations have the CuAu order, along an axis in the interface's plane. At both interfaces the InP ends in In, which bonds to As. The atoms and the period were relaxed in r²SCAN from the ideal lattice's sites. No intermixed or stepped interface was tried, and there are no dislocations.", "definitions": "The segregation energy is that of the cell with Cu on the lowest site found at the interface, less that with it on the lowest found in one side's interior, both as an interstitial. It is negative where the dopant prefers the interface, which reaches from about 3.0 Å under the boundary to 3.0 Å over it. The boundary is the height at which InP, below, meets In₀.₅Al₀.₅As. The energies in sites count from that lowest site at the interface. Every cell is neutral and has one dopant, so in an interior too the dopants form a sheet. Its carriers can pass to the other side, 1 to 2 nm away, so that reference isn't a bulk crystal's at a set Fermi level. The shift is the rise that the dopant gives to the bands of In₀.₅Al₀.₅As against those of InP, from the electrostatic potential at each side's deep atoms, followed along its slope to the boundary. Only one of the cell's two interfaces is doped. An offset is the edge of In₀.₅Al₀.₅As less that of InP. It wasn't tried in place of In, P, As or Al, where it may lie lower.", "dopant_density_in_1e14_per_cm2": 1.43, "segregation_energy_eV": {"from the interior of InP": {"r2SCAN": -0.01, "HSE06": -0.01}, "from the interior of In₀.₅Al₀.₅As": {"r2SCAN": -0.03, "HSE06": 0.03}}, "band_offset_shift_eV": {"r2SCAN": null, "HSE06": null}, "lowest_site_at_the_interface": {"relaxed_in": "r2SCAN", "place": "the interface", "sort": "as an interstitial", "height_over_the_boundary_A": -3.8, "neighbours": "4 P at 2.49 to 2.51 Å and 6 In at 3.00 to 3.08 Å"}, "partition_energy_eV": {"inside In₀.₅Al₀.₅As less inside InP": {"r2SCAN": 0.02, "HSE06": -0.04}}, "band_offsets_eV": {"r2SCAN": {"clean": {"valence": 0.15, "conduction": 0.27}}, "HSE06": {"clean": {"valence": 0.19, "conduction": 0.25}}}, "at_a_lower_density_in_r2SCAN": {"dopant_density_in_1e14_per_cm2": 0.72, "segregation_energy_eV": {"from the interior of InP": 0.0, "from the interior of In₀.₅Al₀.₅As": -0.01}, "band_offset_shift_eV": null, "neighbours_at_the_interface": "4 P at 2.51 Å and 6 In at 3.01 to 3.07 Å"}, "sites": [{"relaxed_in": "r2SCAN", "place": "the interior of InP", "sort": "as an interstitial", "height_over_the_boundary_A": -15.6, "neighbours": "4 P at 2.51 to 2.52 Å and 6 In at 3.00 to 3.03 Å", "counts_as_the_interface": false, "energy_eV": {"r2SCAN": 0.01, "HSE06": 0.01}}, {"relaxed_in": "r2SCAN", "place": "the interior of InP", "sort": "as an interstitial", "height_over_the_boundary_A": -12.6, "neighbours": "4 P at 2.51 Å and 6 In at 3.01 to 3.02 Å", "counts_as_the_interface": false, "energy_eV": {"r2SCAN": 0.01}}, {"relaxed_in": "r2SCAN", "place": "the interface", "sort": "as an interstitial", "height_over_the_boundary_A": -3.8, "neighbours": "4 P at 2.49 to 2.51 Å and 6 In at 3.00 to 3.08 Å", "counts_as_the_interface": true, "energy_eV": {"r2SCAN": 0.0, "HSE06": 0.0}, "band_offset_shift_eV": {"r2SCAN": null, "HSE06": null}}, {"relaxed_in": "r2SCAN", "place": "the interface", "sort": "as an interstitial", "height_over_the_boundary_A": -1.0, "neighbours": "2 P at 2.43 to 2.44 Å, 2 As at 2.64 Å and 5 In at 2.84 to 3.02 Å", "counts_as_the_interface": true, "energy_eV": {"r2SCAN": 0.03}, "band_offset_shift_eV": {"r2SCAN": null}}, {"relaxed_in": "r2SCAN", "place": "the interface", "sort": "as an interstitial", "height_over_the_boundary_A": 2.1, "neighbours": "4 As at 2.53 to 2.55 Å, 3 In at 2.92 to 3.03 Å and 2 Al at 2.95 Å", "counts_as_the_interface": true, "energy_eV": {"r2SCAN": 0.02, "HSE06": -0.04}, "band_offset_shift_eV": {"r2SCAN": null, "HSE06": null}}, {"relaxed_in": "r2SCAN", "place": "the interface", "sort": "as an interstitial", "height_over_the_boundary_A": 2.3, "neighbours": "4 As at 2.56 to 2.65 Å, 4 In at 2.84 to 3.23 Å and 2 Al at 2.93 Å", "counts_as_the_interface": true, "energy_eV": {"r2SCAN": 0.11}, "band_offset_shift_eV": {"r2SCAN": null}}, {"relaxed_in": "r2SCAN", "place": "the interior of In₀.₅Al₀.₅As", "sort": "as an interstitial", "height_over_the_boundary_A": 14.0, "neighbours": "4 As at 2.51 Å, 4 Al at 2.93 to 2.95 Å and 2 In at 3.02 Å", "counts_as_the_interface": false, "energy_eV": {"r2SCAN": 0.03, "HSE06": -0.03}}], "change_in_an_electrons_potential_energy": {"about": "In r²SCAN, with the dopant on that lowest site: the median over the other atoms in slices of 4 Å, against the deep atoms of InP.", "height_over_the_boundary_A": [-26, -22, -19, -14, -10, -6, -2, 2, 6, 10, 14, 18, 22, 26, 29], "eV": [0.08, 0.07, 0.05, 0.0, -0.09, -0.21, -0.22, -0.09, -0.04, -0.01, 0.02, 0.04, 0.06, 0.07, 0.08]}, "why_null": ["For r²SCAN's shift, HSE06's shift, the lower density's shift and a shift in sites: the doped cell has a partly filled band or bent bands, so that the shift depends on where it's read."], "structures": {"about": "Cartesian positions in Å, both relaxed in r²SCAN. The doped one has the lowest site at the interface, and began from PET-MAD's relaxed structure. Atoms count from 1.", "cell": [[8.3534, 0.0, 0.0], [0.0, 8.3534, 0.0], [0.0, 0.0, 59.0332]], "boundary_z": 28.12, "clean": ["In 0.000 0.000 0.766", "In 4.176 4.177 0.767", "In 4.176 0.000 0.718", "In 0.000 4.177 0.719", "P 2.099 0.019 2.221", "P 6.276 4.196 2.221", "P 6.253 -0.020 2.221", "P 2.077 4.157 2.221", "In 2.088 2.088 3.719", "In 6.265 6.265 3.718", "In 2.088 6.265 3.680", "In 6.264 2.088 3.680", "P 4.185 2.090 5.176", "P 0.009 6.267 5.176", "P 4.167 6.262 5.176", "P -0.010 2.085 5.176", "In 0.000 -0.001 6.655", "In 4.176 4.176 6.655", "In 4.176 -0.001 6.650", "In 0.000 4.176 6.650", "P 2.089 0.001 8.129", "P 6.266 4.178 8.129", "P 6.264 -0.003 8.129", "P 2.087 4.174 8.129", "In 2.088 2.087 9.608", "In 6.265 6.264 9.608", "In 2.088 6.264 9.604", "In 6.265 2.088 9.604", "P 4.177 2.088 11.083", "P 0.001 6.264 11.083", "P 4.176 6.264 11.083", "P -0.001 2.087 11.083", "In 0.000 -0.001 12.560", "In 4.176 4.176 12.560", "In 4.176 -0.001 12.559", "In 0.000 4.176 12.560", "P 2.088 -0.001 14.036", "P 6.265 4.176 14.036", "P 6.265 -0.001 14.036", "P 2.088 4.176 14.036", "In 2.088 2.087 15.513", "In 6.265 6.264 15.513", "In 2.088 6.264 15.513", "In 6.265 2.087 15.513", "P 4.176 2.086 16.990", "P -0.001 6.263 16.990", "P 4.177 6.265 16.990", "P 0.000 2.088 16.990", "In 0.000 -0.001 18.464", "In 4.176 4.176 18.464", "In 4.176 -0.001 18.468", "In 0.000 4.176 18.468", "P 2.086 -0.002 19.943", "P 6.263 4.175 19.943", "P 6.267 0.000 19.943", "P 2.090 4.177 19.943", "In 2.088 2.088 21.418", "In 6.264 6.264 21.417", "In 2.088 6.264 21.422", "In 6.265 2.088 21.422", "P 4.174 2.079 22.897", "P -0.003 6.255 22.897", "P 4.179 6.274 22.897", "P 0.002 2.097 22.897", "In -0.001 0.000 24.354", "In 4.176 4.176 24.354", "In 4.176 0.000 24.392", "In -0.001 4.176 24.392", "P 2.068 -0.012 25.852", "P 6.245 4.165 25.852", "P 6.284 0.011 25.852", "P 2.107 4.188 25.852", "In 2.088 2.088 27.306", "In 6.265 6.265 27.306", "In 2.088 6.265 27.354", "In 6.265 2.089 27.354", "As 4.153 1.977 28.913", "As -0.024 6.154 28.913", "As 4.200 6.378 28.913", "As 0.023 2.201 28.913", "In -0.002 0.001 30.344", "In 4.175 4.177 30.344", "Al 4.175 0.001 30.388", "Al -0.001 4.178 30.387", "As 2.166 -0.110 31.831", "As 6.343 4.067 31.831", "As 6.185 0.112 31.831", "As 2.008 4.288 31.831", "In 2.087 2.089 33.275", "In 6.264 6.266 33.275", "Al 2.087 6.266 33.315", "Al 6.264 2.090 33.315", "As 4.255 1.998 34.761", "As 0.078 6.175 34.761", "As 4.096 6.358 34.762", "As -0.080 2.182 34.761", "In -0.001 0.002 36.224", "In 4.175 4.178 36.224", "Al 4.176 0.001 36.229", "Al -0.001 4.178 36.229", "As 2.175 -0.090 37.692", "As 6.352 4.086 37.692", "As 6.176 0.093 37.692", "As 1.999 4.270 37.692", "In 2.087 2.089 39.155", "In 6.264 6.266 39.155", "Al 2.087 6.266 39.159", "Al 6.264 2.089 39.159", "As 4.264 2.000 40.622", "As 0.087 6.177 40.622", "As 4.087 6.356 40.622", "As -0.089 2.179 40.622", "In -0.001 0.001 42.087", "In 4.175 4.178 42.088", "Al 4.176 0.002 42.088", "Al -0.001 4.178 42.088", "As 2.177 -0.088 43.553", "As 6.353 4.088 43.553", "As 6.175 0.091 43.553", "As 1.998 4.267 43.553", "In 2.087 2.090 45.018", "In 6.264 6.266 45.018", "Al 2.087 6.266 45.018", "Al 6.264 2.089 45.018", "As 4.265 2.001 46.483", "As 0.089 6.177 46.483", "As 4.086 6.354 46.484", "As -0.090 2.177 46.484", "In -0.001 0.000 47.951", "In 4.176 4.177 47.951", "Al 4.176 0.001 47.947", "Al -0.001 4.177 47.947", "As 2.179 -0.087 49.414", "As 6.356 4.089 49.414", "As 6.173 0.089 49.414", "As 1.996 4.266 49.414", "In 2.088 2.089 50.882", "In 6.264 6.266 50.881", "Al 2.088 6.266 50.877", "Al 6.264 2.089 50.877", "As 4.268 2.009 52.344", "As 0.091 6.186 52.344", "As 4.085 6.345 52.344", "As -0.092 2.168 52.344", "In 0.000 0.000 53.831", "In 4.176 4.177 53.831", "Al 4.176 0.000 53.791", "Al -0.001 4.177 53.791", "As 2.198 -0.079 55.275", "As 6.375 4.098 55.275", "As 6.154 0.079 55.275", "As 1.977 4.256 55.275", "In 2.088 2.089 56.762", "In 6.265 6.265 56.762", "Al 2.088 6.265 56.719", "Al 6.265 2.088 56.719", "As 4.288 2.112 58.193", "As 0.112 6.289 58.193", "As 4.064 6.241 58.193", "As -0.112 2.065 58.193"], "doped": ["In -0.027 -0.054 0.880", "In 4.150 4.123 0.880", "In 4.150 -0.054 0.831", "In -0.027 4.123 0.831", "P 2.073 -0.034 2.331", "P 6.250 4.143 2.331", "P 6.226 -0.074 2.331", "P 2.049 4.104 2.331", "In 2.061 2.035 3.825", "In 6.238 6.211 3.826", "In 2.061 6.211 3.787", "In 6.238 2.035 3.786", "P 4.159 2.037 5.280", "P -0.018 6.214 5.280", "P 4.140 6.209 5.280", "P -0.036 2.032 5.279", "In -0.027 -0.053 6.756", "In 4.149 4.122 6.756", "In 4.149 -0.054 6.751", "In -0.027 4.122 6.751", "P 2.063 -0.051 8.229", "P 6.239 4.124 8.227", "P 6.237 -0.055 8.227", "P 2.060 4.120 8.229", "In 2.062 2.034 9.705", "In 6.238 6.211 9.700", "In 2.062 6.211 9.699", "In 6.238 2.034 9.700", "P 4.152 2.034 11.178", "P -0.027 6.211 11.174", "P 4.150 6.211 11.174", "P -0.028 2.034 11.177", "In -0.028 -0.056 12.649", "In 4.152 4.124 12.649", "In 4.152 -0.056 12.649", "In -0.028 4.124 12.649", "P 2.062 -0.057 14.121", "P 6.239 4.124 14.127", "P 6.239 -0.055 14.127", "P 2.062 4.126 14.121", "In 2.062 2.035 15.587", "In 6.239 6.211 15.603", "In 2.063 6.211 15.599", "In 6.238 2.034 15.599", "P 4.145 2.034 17.068", "P -0.024 6.211 17.079", "P 4.149 6.213 17.079", "P -0.022 2.036 17.069", "In -0.029 -0.048 18.543", "In 4.154 4.118 18.543", "In 4.153 -0.048 18.547", "In -0.029 4.119 18.548", "P 2.060 -0.042 20.029", "P 6.237 4.121 20.021", "P 6.241 -0.049 20.020", "P 2.065 4.113 20.029", "In 2.062 2.036 21.515", "In 6.233 6.213 21.516", "In 2.059 6.212 21.474", "In 6.239 2.036 21.484", "P 4.158 2.026 22.982", "P 0.000 6.202 23.042", "P 4.116 6.223 23.045", "P -0.032 2.047 22.983", "In -0.067 -0.015 24.474", "In 4.191 4.087 24.474", "In 4.195 -0.014 24.516", "In -0.071 4.087 24.516", "P 2.047 -0.114 25.939", "P 6.216 4.101 26.015", "P 6.262 -0.030 26.015", "P 2.078 4.190 25.937", "In 2.064 2.039 27.425", "In 6.239 6.212 27.454", "In 2.063 6.214 27.551", "In 6.239 2.036 27.548", "As 4.118 1.917 29.079", "As -0.065 6.102 29.076", "As 4.190 6.320 29.076", "As 0.008 2.152 29.077", "In -0.030 -0.045 30.509", "In 4.152 4.113 30.510", "Al 4.156 -0.052 30.554", "Al -0.034 4.119 30.553", "As 2.141 -0.168 31.987", "As 6.315 4.016 31.997", "As 6.160 0.052 31.996", "As 1.980 4.235 31.987", "In 2.060 2.033 33.429", "In 6.238 6.211 33.445", "Al 2.060 6.210 33.475", "Al 6.237 2.034 33.475", "As 4.227 1.942 34.916", "As 0.055 6.118 34.922", "As 4.066 6.303 34.922", "As -0.106 2.125 34.916", "In -0.026 -0.054 36.380", "In 4.146 4.121 36.380", "Al 4.147 -0.053 36.385", "Al -0.026 4.120 36.385", "As 2.149 -0.144 37.847", "As 6.325 4.030 37.842", "As 6.149 0.038 37.842", "As 1.972 4.212 37.847", "In 2.061 2.034 39.309", "In 6.237 6.210 39.303", "Al 2.060 6.211 39.310", "Al 6.237 2.034 39.309", "As 4.238 1.945 40.771", "As 0.060 6.122 40.769", "As 4.061 6.300 40.769", "As -0.117 2.124 40.771", "In -0.028 -0.054 42.233", "In 4.150 4.123 42.233", "Al 4.150 -0.054 42.233", "Al -0.028 4.123 42.233", "As 2.150 -0.143 43.695", "As 6.327 4.034 43.696", "As 6.148 0.036 43.696", "As 1.972 4.213 43.695", "In 2.062 2.035 45.157", "In 6.238 6.212 45.159", "Al 2.062 6.212 45.158", "Al 6.238 2.035 45.158", "As 4.239 1.947 46.620", "As 0.063 6.124 46.621", "As 4.060 6.300 46.621", "As -0.116 2.123 46.620", "In -0.026 -0.053 48.086", "In 4.150 4.123 48.086", "Al 4.150 -0.053 48.081", "Al -0.026 4.123 48.081", "As 2.154 -0.141 49.546", "As 6.330 4.036 49.545", "As 6.147 0.035 49.545", "As 1.970 4.211 49.546", "In 2.062 2.035 51.011", "In 6.239 6.212 51.010", "Al 2.062 6.212 51.006", "Al 6.239 2.035 51.005", "As 4.242 1.956 52.471", "As 0.065 6.133 52.471", "As 4.059 6.291 52.471", "As -0.118 2.114 52.471", "In -0.027 -0.053 53.955", "In 4.150 4.123 53.955", "Al 4.150 -0.053 53.913", "Al -0.027 4.123 53.914", "As 2.173 -0.132 55.396", "As 6.349 4.045 55.396", "As 6.128 0.025 55.396", "As 1.951 4.202 55.396", "In 2.061 2.035 56.880", "In 6.238 6.212 56.880", "Al 2.061 6.212 56.836", "Al 6.238 2.035 56.836", "As 4.262 2.059 58.309", "As 0.085 6.236 58.308", "As 4.037 6.187 58.308", "As -0.139 2.011 58.309", "Cu 2.054 6.221 24.476"]}, "run_times": ["r²SCAN relaxation in our DFT code, 30 runs (160 to 161 atoms): 196 to 1,275 s each on 16 vCPUs (AMD EPYC, Intel Xeon).", "search of the dopant's sites with the learned potential PET-MAD (160 atoms): 219 s on 16 vCPUs (Intel Xeon).", "r²SCAN relaxation in our DFT code, 10 runs (161 to 321 atoms): 171 to 1,154 s each on 32 vCPUs (AMD EPYC).", "r²SCAN single point in our DFT code, 14 runs (160 to 161 atoms): 222 to 473 s each on 32 vCPUs (AMD EPYC).", "HSE06 single point in our DFT code, 10 runs (160 to 161 atoms): 152 to 349 s each on 32 vCPUs (AMD EPYC).", "r²SCAN single point in our DFT code, 10 runs (160 to 161 atoms): 81 to 176 s each on 16 vCPUs (AMD EPYC, Intel Xeon).", "r²SCAN single point in our DFT code, 4 runs (320 to 321 atoms): 404 to 721 s each on 60 vCPUs (Intel Xeon).", "r²SCAN band edges of a bulk crystal in our DFT code, 4 runs (2 to 8 atoms): 5 to 17 s each on 16 vCPUs (AMD EPYC).", "HSE06 band edges of a bulk crystal in our DFT code, 2 runs (2 to 8 atoms): 9 to 32 s each on 16 vCPUs (AMD EPYC)."]}